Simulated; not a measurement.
{"formula": "IrSn2", "space_group": "Fm-3m", "property": "phonon-limited electrical resistivity", "method": {"name": "Harmonic phonons and their coupling to the electrons by linear response in r²SCAN, without spin–orbit coupling, and then the Boltzmann equation, whose result our own script scales to the converged plasma energy", "program": "dft", "known_error": "In our tests it gave 0.35 to 1.6 times the measured resistivities of 37 compounds, and typically 0.85 times."}, "notes": ["The mesh of phonons stands for a supercell 14 Å wide. The electrons' smearing of 0.4 eV, with which the phonons were calculated, can hide a weak charge-density wave. For the sums over the Fermi surface, the phonons and their coupling were interpolated onto a much denser mesh.", "The wire is a square one along an edge of the cubic cell, whose walls scatter every electron diffusely. Wires in other directions may differ: in our two tests on cubic metals, they gave up to 7% more in NiAl, and about twice as much in ReO₃.", "Spin–orbit coupling is left out, which may matter with Ir.", "In our tests on 20 superconductors, λ in r²SCAN was typically 1.5 times the value inferred from experiment."], "caution": "Some of these results are doubtful; see the notes after them.", "values": {"resistivity_300K_microohm_cm": 15, "resistivity_rise_300K_percent_per_K": 0.35, "resistivity_77K_microohm_cm": 2.9, "resistivity_of_8nm_wire_along_best_of_three_axes_300K_microohm_cm": 30, "current_weighted_mean_free_path_300K_nm": 8.5, "drude_lifetime_300K_fs": 9.0, "electronic_thermal_conductivity_by_wiedemann_franz_300K_W_per_m_K": 49, "plasma_energy_eV": 6.0, "root_mean_square_fermi_speed_1e6_m_per_s": 0.85, "states_of_both_spins_at_fermi_level_per_eV_per_atom": 0.41, "electron_phonon_coupling_lambda": 0.48, "transport_electron_phonon_coupling": 0.46, "phonon_energy_below_which_half_of_the_transport_coupling_lies_meV": 13, "phonon_energy_below_which_half_of_the_resistivity_at_77K_lies_meV": 11}, "structure": {"cell": {"a": 6.367}, "sites": [["Ir", "4a", 0, 0, 0], ["Sn", "8c", 0.25, 0.25, 0.25]], "relaxed_in": "r²SCAN", "starting_structure": "a measured one from the Crystallography Open Database"}, "ground_state": {"method": "r²SCAN", "program": "dft", "energy_above_hull_meV_per_atom": 0, "magnetic_order": "none"}, "notes_on_the_results": {"notes": ["In μΩ cm, the resistivity is 1207 times the transport coupling, λ_tr, over the square of the plasma energy in eV, times 0.98 for how fully 300 K excites the phonons, and times 1.01 for the rest: the current favours the states that scatter least, and the bands change within kT of the Fermi level. The rise with temperature and the value at 77 K are by Ziman's formula, which at 77 K lay 10 to 80% above the full Boltzmann equation in our tests.", "The mean free path isn't scaled to the converged plasma energy, and its convergence with the mesh for the Fermi surface wasn't checked. With an eighth of the points on the mesh for the Fermi surface, the resistivity comes out within 1%, and the wire's differs by under 1%. The full mesh's density of states is within 3% of the converged one. The phonons' own mesh wasn't refined. The phonons were calculated directly at none of the wavevectors that would double the primitive cell, so an instability there could be missed.", "The remaining notes are on the crystal's structure and ground state.", "Learned potentials relaxed some other structures of this formula and put them higher, and DFT didn't calculate them, so one may still be lower."]}, "run_times": {"this_property": ["r²SCAN single point (3 atoms, 5×5×5 k-mesh): 3 s on 4 vCPUs (AMD EPYC).", "r²SCAN relaxation, 2 runs (3 atoms, 4 steps): 5 s (8×8×8 k-mesh) and 9 s (15×15×15 k-mesh) on 4 vCPUs (AMD EPYC).", "r²SCAN DFPT electron–phonon coupling with its ground state, Boltzmann resistivity and Eliashberg equations (3 atoms, 9×9×9 k-mesh, 3×3×3 q-mesh, 26×26×26 fine k- and q-mesh): 4.6 min on 16 vCPUs (AMD EPYC).", "Together these used 75 vCPU-minutes."]}}